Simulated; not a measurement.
{"series": "Ions by the loss of X from TiF2X2, in the gas", "what_changes": "the ligand X", "about": "These values are gathered from the members' own records, and the series may have further members that aren't given here. A pair of members is compared in the methods that have both. The methods disagree on it if two put it in opposite orders, each by more than any stated margin, and it's otherwise too close to tell if one is within that margin. Signs are counted likewise. A percentage is null where the mean size is within the margin. Agreement between methods doesn't show that they're right.", "quantities": [{"quantity": "the threshold at 0 K of dissociative attachment, with the electron on what is lost, in eV", "methods_and_checks": ["A threshold is the least energy that an electron has to bring for the parts at rest, with no barrier or resonance calculated, and a negative one means that the step gives out energy. Single points in PySCF, in a triple-zeta basis with diffuse functions (quadruple zeta for CCSD(T)), on ωB97X-D3(BJ) structures, with a shared spin–orbit shift and, unless the value is vertical, zero-point energy. A member may never have been made. Each ion has the lowest form that any start reached. Other isomers weren't searched for, and may lie lower. Thresholds of attachment aren't checked against measurements."], "members": [{"member": "e⁻ + TiH2F2 → TiHF2 + H⁻ (X = H)", "ωB97M-V": 1.57, "PBE0-D3(BJ)": 1.69, "r²SCAN-D4": 1.86, "B2GP-PLYP-D3(BJ)": 1.81, "CCSD(T)": 1.72}, {"member": "e⁻ + TiF2Cl2 → TiF2Cl + Cl⁻ (X = Cl)", "ωB97M-V": 0.18, "PBE0-D3(BJ)": 0.39, "r²SCAN-D4": 0.71, "B2GP-PLYP-D3(BJ)": 0.49, "CCSD(T)": 0.47}, {"member": "e⁻ + TiF2(NMe2)2 → TiF2(NMe2) + NMe2⁻ (X = NMe2, dimethylamido)", "ωB97M-V": 2.54, "PBE0-D3(BJ)": 2.64, "r²SCAN-D4": 2.78, "B2GP-PLYP-D3(BJ)": 2.87}, {"member": "e⁻ + TiF2(OH)2 → TiF2(OH) + OH⁻ (X = OH, hydroxo)", "ωB97M-V": 2.69, "PBE0-D3(BJ)": 2.84, "r²SCAN-D4": 3.11, "B2GP-PLYP-D3(BJ)": 2.82, "CCSD(T)": 2.83}], "agreement": {"margin": 0.05, "all methods": {"on_each_member's_sign": {"agree": 4, "disagree": 0}, "on_each_pair's_order": {"agree": 5, "disagree": 0, "too_close_to_tell": 1}}, "PBE0-D3(BJ) against ωB97M-V": {"on_each_member's_sign": {"agree": 4, "disagree": 0}, "on_each_pair's_order": {"agree": 6, "disagree": 0}, "mean_difference": 0.145, "mean_absolute_difference_as_percent_of_the_mean_size": 8.3, "mean_absolute_difference_in_changes_between_members_as_percent_of_their_mean_size": 4.2}, "r²SCAN-D4 against ωB97M-V": {"on_each_member's_sign": {"agree": 4, "disagree": 0}, "on_each_pair's_order": {"agree": 6, "disagree": 0}, "mean_difference": 0.37, "mean_absolute_difference_as_percent_of_the_mean_size": 21.2, "mean_absolute_difference_in_changes_between_members_as_percent_of_their_mean_size": 11.8}, "B2GP-PLYP-D3(BJ) against ωB97M-V": {"on_each_member's_sign": {"agree": 4, "disagree": 0}, "on_each_pair's_order": {"agree": 5, "disagree": 0, "too_close_to_tell": 1}, "mean_difference": 0.253, "mean_absolute_difference_as_percent_of_the_mean_size": 14.5, "mean_absolute_difference_in_changes_between_members_as_percent_of_their_mean_size": 7.9}, "CCSD(T) against ωB97M-V": {"on_each_member's_sign": {"agree": 3, "disagree": 0}, "on_each_pair's_order": {"agree": 3, "disagree": 0}, "mean_difference": 0.193, "mean_absolute_difference_as_percent_of_the_mean_size": 13.1, "mean_absolute_difference_in_changes_between_members_as_percent_of_their_mean_size": 6.0}}}, {"quantity": "the threshold at 0 K of dissociative ionisation, in eV", "methods_and_checks": ["A threshold is the least energy that an electron has to bring for the parts at rest, with no barrier or resonance calculated, and a negative one means that the step gives out energy. Single points in PySCF, in a triple-zeta basis with diffuse functions (quadruple zeta for CCSD(T)), on ωB97X-D3(BJ) structures, with a shared spin–orbit shift and, unless the value is vertical, zero-point energy. A member may never have been made. Each ion has the lowest form that any start reached. Other isomers weren't searched for, and may lie lower. The check that follows covers only the members that are marked as within it. On 16 measured thresholds of dissociative ionisation (of halomethanes, three hydrides and three carbonyls), ωB97M-V is off by a mean of 0.25 eV (2.1%), which passes the limit of 3% that was set beforehand, as do its trends."], "members": [{"member": "e⁻ + TiH2F2 → TiHF2⁺ + H + 2 e⁻ (X = H)", "ωB97M-V": 11.38, "PBE0-D3(BJ)": 11.26, "r²SCAN-D4": 11.25, "B2GP-PLYP-D3(BJ)": 11.31, "CCSD(T)": 11.4}, {"member": "e⁻ + TiF2Cl2 → TiF2Cl⁺ + Cl + 2 e⁻ (X = Cl)", "ωB97M-V": 13.16, "PBE0-D3(BJ)": 13.16, "r²SCAN-D4": 13.21, "B2GP-PLYP-D3(BJ)": 13.19, "CCSD(T)": 13.24}, {"member": "e⁻ + TiF2(NMe2)2 → TiF2(NMe2)⁺ + NMe2 + 2 e⁻ (X = NMe2, dimethylamido)", "ωB97M-V": 10.6, "PBE0-D3(BJ)": 10.52, "r²SCAN-D4": 10.45, "B2GP-PLYP-D3(BJ)": 10.66}, {"member": "e⁻ + TiF2(OH)2 → TiF2(OH)⁺ + OH + 2 e⁻ (X = OH, hydroxo)", "ωB97M-V": 13.11, "PBE0-D3(BJ)": 13.03, "r²SCAN-D4": 13.05, "B2GP-PLYP-D3(BJ)": 13.14, "CCSD(T)": 13.26}], "agreement": {"margin": 0.05, "all methods": {"on_each_member's_sign": {"agree": 4, "disagree": 0}, "on_each_pair's_order": {"agree": 5, "disagree": 0, "too_close_to_tell": 1}}, "PBE0-D3(BJ) against ωB97M-V": {"on_each_member's_sign": {"agree": 4, "disagree": 0}, "on_each_pair's_order": {"agree": 5, "disagree": 0, "too_close_to_tell": 1}, "mean_difference": -0.07, "mean_absolute_difference_as_percent_of_the_mean_size": 0.6, "mean_absolute_difference_in_changes_between_members_as_percent_of_their_mean_size": 3.8}, "r²SCAN-D4 against ωB97M-V": {"on_each_member's_sign": {"agree": 4, "disagree": 0}, "on_each_pair's_order": {"agree": 5, "disagree": 0, "too_close_to_tell": 1}, "mean_difference": -0.0725, "mean_absolute_difference_as_percent_of_the_mean_size": 0.8, "mean_absolute_difference_in_changes_between_members_as_percent_of_their_mean_size": 7.1}, "B2GP-PLYP-D3(BJ) against ωB97M-V": {"on_each_member's_sign": {"agree": 4, "disagree": 0}, "on_each_pair's_order": {"agree": 5, "disagree": 0, "too_close_to_tell": 1}, "mean_difference": 0.0125, "mean_absolute_difference_as_percent_of_the_mean_size": 0.4, "mean_absolute_difference_in_changes_between_members_as_percent_of_their_mean_size": 4.1}, "CCSD(T) against ωB97M-V": {"on_each_member's_sign": {"agree": 3, "disagree": 0}, "on_each_pair's_order": {"agree": 2, "disagree": 0, "too_close_to_tell": 1}, "mean_difference": 0.0833, "mean_absolute_difference_as_percent_of_the_mean_size": 0.7, "mean_absolute_difference_in_changes_between_members_as_percent_of_their_mean_size": 7.3}}}, {"quantity": "the threshold at 0 K of dissociative attachment, with the electron on what remains, in eV", "methods_and_checks": ["A threshold is the least energy that an electron has to bring for the parts at rest, with no barrier or resonance calculated, and a negative one means that the step gives out energy. Single points in PySCF, in a triple-zeta basis with diffuse functions (quadruple zeta for CCSD(T)), on ωB97X-D3(BJ) structures, with a shared spin–orbit shift and, unless the value is vertical, zero-point energy. A member may never have been made. Each ion has the lowest form that any start reached. Other isomers weren't searched for, and may lie lower. Thresholds of attachment aren't checked against measurements."], "members": [{"member": "e⁻ + TiH2F2 → TiHF2⁻ + H (X = H)", "ωB97M-V": 1.19, "PBE0-D3(BJ)": 1.12, "r²SCAN-D4": 1.48, "B2GP-PLYP-D3(BJ)": 1.26, "CCSD(T)": 1.37}, {"member": "e⁻ + TiF2Cl2 → TiF2Cl⁻ + Cl (X = Cl)", "note": "CCSD(T) is unsure, since its triples move it by 0.77 eV for this value. The singlet of TiF2Cl⁻ lies too close to its triplet to be sure of its spin.", "ωB97M-V": 2.31, "PBE0-D3(BJ)": 2.5, "r²SCAN-D4": 3.04, "B2GP-PLYP-D3(BJ)": 2.62, "CCSD(T)": 2.66}, {"member": "e⁻ + TiF2(NMe2)2 → TiF2(NMe2)⁻ + NMe2 (X = NMe2, dimethylamido)", "note": "The methods disagree on the spin of TiF2(NMe2)⁻: in CCSD(T) the singlet, at the neutral's structure, is 0.12 eV below the relaxed triplet that is given, in electronic energy. The singlet of TiF2(NMe2)⁻ lies too close to its triplet to be sure of its spin.", "ωB97M-V": 2.5, "PBE0-D3(BJ)": 2.53, "r²SCAN-D4": 2.83, "B2GP-PLYP-D3(BJ)": 2.9}, {"member": "e⁻ + TiF2(OH)2 → TiF2(OH)⁻ + OH (X = OH, hydroxo)", "note": "In the reference determinant of CCSD(T), TiF2(OH)⁻ is a mixture of spins (⟨S²⟩ is 0.56, against 0.00 for a pure singlet), which makes CCSD(T) less sure.", "ωB97M-V": 3.69, "PBE0-D3(BJ)": 3.86, "r²SCAN-D4": 4.15, "B2GP-PLYP-D3(BJ)": 3.97, "CCSD(T)": 3.97}], "agreement": {"margin": 0.05, "all methods": {"on_each_member's_sign": {"agree": 4, "disagree": 0}, "on_each_pair's_order": {"agree": 5, "disagree": 1}}, "PBE0-D3(BJ) against ωB97M-V": {"on_each_member's_sign": {"agree": 4, "disagree": 0}, "on_each_pair's_order": {"agree": 5, "disagree": 0, "too_close_to_tell": 1}, "mean_difference": 0.08, "mean_absolute_difference_as_percent_of_the_mean_size": 4.7, "mean_absolute_difference_in_changes_between_members_as_percent_of_their_mean_size": 12.0}, "r²SCAN-D4 against ωB97M-V": {"on_each_member's_sign": {"agree": 4, "disagree": 0}, "on_each_pair's_order": {"agree": 5, "disagree": 1}, "mean_difference": 0.453, "mean_absolute_difference_as_percent_of_the_mean_size": 18.7, "mean_absolute_difference_in_changes_between_members_as_percent_of_their_mean_size": 18.9}, "B2GP-PLYP-D3(BJ) against ωB97M-V": {"on_each_member's_sign": {"agree": 4, "disagree": 0}, "on_each_pair's_order": {"agree": 6, "disagree": 0}, "mean_difference": 0.265, "mean_absolute_difference_as_percent_of_the_mean_size": 10.9, "mean_absolute_difference_in_changes_between_members_as_percent_of_their_mean_size": 13.3}, "CCSD(T) against ωB97M-V": {"on_each_member's_sign": {"agree": 3, "disagree": 0}, "on_each_pair's_order": {"agree": 3, "disagree": 0}, "mean_difference": 0.27, "mean_absolute_difference_as_percent_of_the_mean_size": 11.3, "mean_absolute_difference_in_changes_between_members_as_percent_of_their_mean_size": 6.8}}}]}